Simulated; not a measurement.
{"formula": "Y2CuSn", "space_group": "P2_1/m", "property": "magnetic ground state among collinear orders", "method": {"name": "r²SCAN", "program": "dft", "known_error": "On metals with no moment on V to Ni or in an f shell in our tests, it told rightly whether a magnet has a net moment or is an antiferromagnet in 4 of 7, gave moments to 7 of 18 that have no magnetic order, and made weak magnets' moments several times too large. Its competing phases and elements may have used any of our builds. Put on one zero, their energies agreed within 0.13 meV per atom in nine of ten, but about one magnetic run in fifty ended in another state."}, "notes": ["The moments are spins alone, and a site's is that within a sphere whose radius is about 0.4 of its atom's shortest bond.", "A label such as Y1 counts that element's sites, in the structure's order.", "The values with spin–orbit coupling rest on a further run, with no atom moved and the spins started along c. All the others leave it out.", "The polarisation is averaged over about 0.1 eV.", "r²SCAN can give a metal moments that are too large, or that the real one lacks, and can choose the wrong order."], "caution": "Some of these results are doubtful; see the notes after them.", "structure": {"cell": {"a": 6.11, "b": 4.322, "c": 7.955, "beta": 109.47}, "sites": [["Y", "2e", 0.2028, 0.25, 0.4423], ["Y", "2e", 0.205, 0.25, 0.9065], ["Cu", "2e", 0.6421, 0.25, 0.2852], ["Sn", "2e", 0.652, 0.25, 0.7896]], "relaxed_in": "r²SCAN", "starting_structure": "a calculated one from the Alexandria database"}, "values": {"magnetic_order": "ferromagnetic", "kind_of_order_is_decided_in_this_method": true, "net_moment_μB_per_formula_unit": 0.88, "magnetisation_T": 0.1, "site_moments_μB": {"Y1": 0.17, "Y2": 0.15}, "spin_polarisation_at_fermi_level_percent": 46, "with_spin_orbit": {"sizes_of_spin_moments_μB": {"Y": 0.16}, "net_spin_moment_μB_per_formula_unit": 0.85}, "without_it_on_the_same_k_points": {"sizes_of_spin_moments_μB": {"Y": 0.16}, "net_spin_moment_μB_per_formula_unit": 0.85}, "list_of_orders": [{"order": "parallel spins", "energy_meV_per_magnetic_atom": 0}, {"order": "spins opposed in all of the Y1–Y1 pairs at 6.98 Å", "energy_meV_per_magnetic_atom": 7.3}, {"order": "no moments", "energy_meV_per_magnetic_atom": 32}]}, "ground_state": {"method": "r²SCAN", "program": "dft", "energy_above_hull_meV_per_atom": 75}, "notes_on_the_results": {"notes": ["By their coarse meshes of k-points, the list's energies can be several meV off.", "This is the lowest state found from 12 collinear starts. The list's distances and energies, per Y, are from rougher runs with fewer k-points, on the structure relaxed from parallel spins. With the two compared states relaxed and with the full k-points, the best other state lies 6.9 meV per Y higher."]}}